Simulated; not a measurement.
{"formula": "Li4CrHf3S8", "space_group": "R-3m", "property": "band gap", "method": {"name": "HSE06, without phonons or spin–orbit coupling", "program": "dft", "known_error": "In our tests HSE06 left no gap in two magnets that are measured to have one of about 1 eV or more."}, "notes": ["The calculation keeps the crystal's symmetry, so it could miss a gap that needs orbitals or charges to order, or atoms to pair.", "The remaining notes are on the crystal's structure and ground state.", "Without a U, r²SCAN can turn an insulating sulfide or selenide with moments into a metal, as r²SCAN did GaV₄S₈ in our tests, though most such metals had no gap in HSE06 either.", "r²SCAN can give a metal moments that are too large, or that the real one lacks, and can choose the wrong order.", "r²SCAN puts the magnetic metals Cr, Fe and Co too low in energy beside many of their compounds, so this crystal's energy above the hull may be too high."], "caution": "The crystal's structure or ground state is in some doubt; see the notes after the results.", "values": {"band_gap_eV": 0.0}, "structure": {"cell": {"a": 7.216, "c": 18.428}, "sites": [["Li", "3a", 0, 0, 0], ["Li", "9e", 0.5, 0, 0], ["Cr", "3b", 0, 0, 0.5], ["Hf", "9d", 0.5, 0, 0.5], ["S", "6c", 0, 0, 0.2486], ["S", "18h", 0.166, 0.834, 0.5805]], "relaxed_in": "r²SCAN", "starting_structure": "a calculated one from the Alexandria database"}, "ground_state": {"method": "r²SCAN", "program": "dft", "energy_above_hull_meV_per_atom": 51, "band_gap_eV": 0.0, "band_gap_with_spin_orbit_eV": 0.0, "magnetic_order": "ferromagnetic", "kind_of_order_is_decided_in_this_method": false}, "notes_on_the_results": {"notes": ["Neither spin has a gap at the Fermi level in HSE06.", "The remaining notes are on the crystal's structure and ground state.", "The magnetic order is undecided, since the lowest states are too close to rank with confidence.", "A distortion to a lower symmetry strains the crystal by up to 0.6% and shifts atoms by up to 0.07 Å, which is averaged out in the structure that is given."]}, "run_times": {"this_property": ["HSE06 single point with band energies, 2 runs (16 atoms, 60 k-points, bands at 9 k-points, spin-polarised): 2.2 to 4.4 min each on 16 vCPUs (Intel Xeon).", "PBEsol+U single point, 2 runs (16 atoms, 2×2×2 k-mesh, spin-polarised): 5 to 6 s each on 4 vCPUs (AMD EPYC).", "PBEsol+U search for the lowest filling of the orbitals (16 atoms, 2×2×2 k-mesh, spin-polarised, light settings): 23 s on 4 vCPUs (AMD EPYC).", "Together these used 1.8 vCPU-hours."]}}